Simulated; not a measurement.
{"formula": "C13H8F2N4S", "space_group": "C2/c", "property": "spin–orbit splittings at the band edges", "method": {"name": "r²SCAN with spin–orbit coupling", "program": "dft", "known_error": "In our tests on 11 semiconductors with no atom heavier than tellurium, r²SCAN's split-off energies were typically 5% under the measured ones (in Carrier and Wei, arXiv:cond-mat/0403409), while its gaps are usually too narrow, and its spin splittings have had only one test against measurement (Sakano et al., arXiv:1205.3005)."}, "notes": ["The bands, and so the gap, were made self-consistent with spin–orbit coupling, with no atom moved.", "The crystal has an inversion, which with time reversal keeps every level twofold, so no band's spins are split.", "Coordinates of k are in the reciprocal axes of the conventional cell."], "caution": "The crystal's structure or ground state is in some doubt; see the notes after the results.", "values": {"r²SCAN_gap_without_the_coupling_eV": 1.49, "r²SCAN_gap_with_the_coupling_eV": 1.49, "valence_top_at": "near k = (0, 0.67, 0)", "conduction_bottom_at": "Γ", "valence_spin_splitting_meV": 0, "valence_spin_splitting_coefficient_α_eV_Å": 0, "conduction_spin_splitting_meV": 0, "conduction_spin_splitting_coefficient_α_eV_Å": 0}, "structure": {"cell": {"a": 14.465, "b": 12.467, "c": 6.817, "beta": 92.03}, "sites": [["C", "4e", 0, 0.0034, 0.25], ["C", "8f", 0.0703, 0.3295, 0.9284], ["C", "8f", 0.1029, 0.2488, 0.8087], ["C", "8f", 0.13, 0.4133, 0.9711], ["C", "8f", 0.1914, 0.2499, 0.7364], ["C", "8f", 0.2195, 0.4174, 0.9065], ["C", "8f", 0.2497, 0.3348, 0.7877], ["H", "8f", 0.0019, 0.3281, 0.9873], ["H", "8f", 0.1798, 0.1633, 0.2619], ["H", "8f", 0.214, 0.1848, 0.6448], ["H", "8f", 0.2352, 0.0166, 0.052], ["N", "8f", 0.0459, 0.1581, 0.7651], ["N", "8f", 0.0769, 0.0595, 0.775], ["S", "4e", 0, 0.1388, 0.25], ["F", "8f", 0.0983, 0.4941, 0.0808]], "relaxed_in": "r²SCAN+rVV10", "starting_structure": "a measured one from the Crystallography Open Database"}, "ground_state": {"method": "r²SCAN+rVV10", "program": "dft", "energy_above_hull_meV_per_atom": 404, "magnetic_order": "none"}, "notes_on_the_results": {"notes": ["Without the coupling, neither edge is a threefold level that lies clear of the other bands, so no split-off energy is given.", "The remaining notes are on the crystal's structure and ground state.", "In our tests on crystals of molecules, so narrow a gap in r²SCAN+rVV10 was typically 25 to 40% narrower than HSE06's, which may itself be too narrow."]}, "run_times": {"this_property": ["r²SCAN single point, 2 runs (56 atoms): 14 s (16 k-points) and 25 s (64 k-points) on 16 vCPUs (Intel Xeon).", "r²SCAN single point with band energies, 2 runs (56 atoms, 16 k-points): 10 s (bands at 14 k-points) and 68 s (bands at 58 k-points) on 16 vCPUs (Intel Xeon).", "r²SCAN+SOC single point with band energies (56 atoms, 16 k-points, with a search for the band edges over many further k-points): 70 s on 16 vCPUs (Intel Xeon).", "Together these used 50 vCPU-minutes."]}}